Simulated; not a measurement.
{"formula": "Pd7Cu4Sn", "space_group": "P-3m1", "property": "plasma frequency and Fermi velocity", "method": {"name": "r²SCAN", "program": "The DFT code and BoltzTraP2 26.3.1", "known_error": "In our tests on 28 metals, its plasma frequencies missed the measured ones by 13% in the median and were mostly too high, most of all in the magnets Fe and FeSn, at 1.7 and 2.6 times the measured."}, "notes": ["BoltzTraP2 interpolated the bands from 6341 irreducible k-points. The sums over the Fermi surface are at 300 K, without spin–orbit coupling. The plasma frequency is Drude's, unscreened. All electrons are taken to have one mean free path λ, which isn't calculated. Correlations that make electrons heavier are left out."], "values": {"plasma_frequency_eV": 5.13, "rms_fermi_velocity_1e5_m_per_s": 6.05, "resistivity_times_mean_free_path_1e-16_ohm_m2": 12.0, "lowest_plasma_frequency_eV": 4.91, "highest_plasma_frequency_eV": 5.55, "resistivity_times_mean_free_path_along_best_axis_1e-16_ohm_m2": 11.4, "resistivity_times_mean_free_path_along_worst_axis_1e-16_ohm_m2": 12.4}, "structure": {"cell": {"a": 4.315, "c": 10.639}, "sites": [["Pd", "1a", 0, 0, 0], ["Pd", "2c", 0, 0, 0.2547], ["Pd", "2d", "1/3", "2/3", 0.1486], ["Pd", "2d", "1/3", "2/3", 0.4117], ["Cu", "2d", "1/3", "2/3", 0.6799], ["Cu", "2d", "1/3", "2/3", 0.9101], ["Sn", "1b", 0, 0, 0.5]], "relaxed_in": "r²SCAN", "starting_structure": "a calculated one from the Alexandria database"}, "ground_state": {"method": "r²SCAN", "program": "dft", "energy_above_hull_meV_per_atom": 66, "magnetic_order": "none"}, "notes_on_the_results": {"notes": ["The plasma frequency is 4.91 eV in the ab plane and 5.55 along c, with a root mean square of 5.13. On their own k-mesh, these sums have 0.39 states per eV and atom at the Fermi level.", "The resistivity times λ is 12.4 × 10⁻¹⁶ Ω m² in the ab plane and 11.4 along c, with a harmonic mean of 12.0."]}, "run_times": {"this_property": ["r²SCAN single point with band energies (12 atoms, 243 k-points, bands at 68 k-points): 39 s on 4 vCPUs (Intel Xeon).", "r²SCAN single point with band energies, 21 runs (12 atoms, 243 k-points): from 10 s (bands at 119 k-points) to 51 s (bands at 320 k-points) on 16 vCPUs, summing to 8.8 min.", "BoltzTraP2, band interpolation and Boltzmann transport, 5 runs (12 atoms, 8 bands): from 13 s (68 irreducible k-points) to 37 s (2,234 irreducible k-points) on 4 vCPUs (Intel Xeon), summing to 92 s.", "BoltzTraP2, band interpolation and Boltzmann transport (12 atoms, 8 bands, 6,341 irreducible k-points): 3.4 min on 32 vCPUs (Intel Xeon).", "Together these used 4.3 vCPU-hours."]}}